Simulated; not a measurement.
{"property": "core-level binding energies and their shifts (XPS)", "molecule": "Cr(CO)6", "molecule_name": "hexacarbonylchromium", "structure_from": "One conformer of a single free molecule, which r²SCAN+rVV10 in our DFT code relaxed from the learned potential OrbMol's. Some such vapours are largely dimers, and some of these compounds may never have been made.", "series": ["Core levels of the metal carbonyls, as free molecules, changing the metal", "Core levels of compounds of Cr, as free molecules, changing the ligands"], "definition": "A binding energy is the energy that takes one electron out of that atom's core shell, with the other electrons relaxed and the nuclei held, as in the main line of an X-ray photoelectron spectrum (XPS). It counts from the vacuum level. A shift is this line less the other, so that a positive one is a higher binding energy. Its initial-state part is the change in the depth of the shell's Kohn–Sham level without a hole, and its final-state part is the rest, which is negative where the hole is better screened. Satellites, multiplets and vibrations are left out.", "method": "Plane-wave PAW DFT in VASP 6.6.1, in r²SCAN, HSE06, RPBE and PBEsol, all on that one structure, with a cutoff of 450 eV, real-space projectors, Gaussian smearing of 0.05 eV and a cube 17 Å wide, with the Coulomb kernel cut off. The PAW files are Cr_sv, C and O. Each energy is the difference of two self-consistent total energies, with and without the hole (ΔSCF). The hole is spherical and has no spin, and the rest of the core is frozen. The runs have no spin. The electron leaves the molecule. With a hole the bands' fillings are held, with few or no empty bands, so VASP's warnings of too few bands and of their order are expected. The energy is minimised until a step gains under 3 meV, or for at most 40 steps (twice, if those still gain over 30), in PBEsol from the ground state's orbitals, and then in each other functional from the last one's. That aims at the state which grows out of the ground state, though where the hole pulls an empty level down, electrons can drift into it. Charges are Bader's, from critic2, and count the hole's own. They're only a rough guide to a shift, since a hole makes its atom's basin swell, and the border between two atoms of one element moves easily.", "scale": "The calculation gives only differences, so each functional is made to match one measured line of each element, which no shift depends on: Cr 2p3/2 at 574.26 eV from the Fermi level in chromium (as given by NIST Technical Note 1289), with HSE06 made to match r²SCAN on Cr(CO)6 gas instead; C 1s at 290.84 eV in CH4 gas (as given by Wang and Chong, 2025); O 1s at 539.9 eV in H2O gas (as given by Ozaki et al., 2016). ", "known_errors": "Our lab check was on free molecules. r²SCAN missed 90 measured shifts between two gases or two atoms of one by 0.14 eV on average, or 7% of their mean size (HSE06 by 0.16 eV, RPBE by 0.21 eV and PBEsol by 0.17 eV), and by 0.8 at most, and had the right sign in 86 of the 86 of 0.2 eV or more. That met our own marks. A transition metal's own line in a compound is less sure: r²SCAN missed 6 measured shifts of Ti, Cr, Fe and Co between gases by 0.45 eV on average, or 18% (HSE06 by 0.30 eV). The scale of Cr is set in a metallic crystal, and carries over to other materials less well. On such scales r²SCAN's binding energies of gases were off from measurements by -0.1 to +0.1 eV for Sn, -1.2 to -0.3 eV for Ti, -1.1 to -0.3 eV for Cr, +0.3 to +0.4 eV for Fe and +0.2 to +0.9 eV for Co (at most 0.3%), and no other element was tested. A distance between such a line and another element's has that error too, and shifts between like compounds should be surer. On the molecules by which we chose the PAW files, r²SCAN's shifts differed on average from those of all-electron PySCF, whose whole core relaxes, by 0.07 eV for Cr (1%; 2 molecules; 0.01 eV in the final-state part alone), 0.05 eV for C (1%; 10 molecules; 0.03 eV in the final-state part alone) and 0.03 eV for O (2%; 8 molecules; 0.05 eV in the final-state part alone). A line also depends on its structure: bonds 0.02 Å shorter moved one molecule's Hf 4f by 0.22 eV.", "second_code": "PySCF repeated the shifts on the same structures, also with a spherical hole that has no spin, but always in the line's own shell, and with the whole core relaxed. Its r²SCAN has all electrons, scalar relativity (X2C), and Dyall's triple-zeta basis, with its core functions on the hole's atom. That missed 84 of our check's measured shifts by 0.14 eV on average, or 7%, where VASP's r²SCAN missed them by 0.13.", "lines": [{"line": "Cr 2p3/2", "atom": "Cr1", "which_is": "Cr bonded to 6 C", "atoms_like_it_with_itself": 1, "bond_lengths_ang": {"C": [1.89, 1.89, 1.89, 1.89, 1.89, 1.89]}, "binding_energy_eV": {"r²SCAN": 581.66, "HSE06": 581.66, "RPBE": 581.59, "PBEsol": 581.7}, "in_r²SCAN": {"bader_charge_without_and_with_the_hole_e": [1.21, 1.0]}}, {"line": "C 1s", "atom": "C2", "which_is": "C bonded to O and Cr", "atoms_like_it_with_itself": 6, "bond_lengths_ang": {"O": [1.14], "Cr": [1.89]}, "binding_energy_eV": {"r²SCAN": 293.56, "HSE06": 293.93, "RPBE": 293.22, "PBEsol": 293.56}, "shifts": [{"from": "free CH4's C bonded to 4 H", "eV": {"r²SCAN": 2.72, "HSE06": 3.09, "RPBE": 2.38, "PBEsol": 2.72}, "initial-state_part_in_r²SCAN_eV": 4.21, "final-state_part_in_r²SCAN_eV": -1.49}], "that_shift_in_PySCF": {"eV": {"r²SCAN": 2.68}}, "in_r²SCAN": {"bader_charge_without_and_with_the_hole_e": [0.94, 0.39]}}, {"line": "O 1s", "atom": "O3", "which_is": "O bonded to C", "atoms_like_it_with_itself": 6, "bond_lengths_ang": {"C": [1.14]}, "binding_energy_eV": {"r²SCAN": 539.91, "HSE06": 539.91, "RPBE": 539.68, "PBEsol": 539.9}, "shifts": [{"from": "free H2O's O bonded to 2 H", "eV": {"r²SCAN": 0.01, "HSE06": 0.01, "RPBE": -0.22, "PBEsol": 0.0}, "initial-state_part_in_r²SCAN_eV": 2.53, "final-state_part_in_r²SCAN_eV": -2.52}], "that_shift_in_PySCF": {"eV": {"r²SCAN": -0.02}}, "in_r²SCAN": {"bader_charge_without_and_with_the_hole_e": [-1.14, -0.67]}}], "agreement_of_the_functionals": {"shifts_whose_sign_they_agree_on": 1, "shifts_whose_sign_they_disagree_on": 0, "other_shifts_within_0.1_eV_of_zero_in_one_or_more": 1, "their_mean_span": "0.47 eV, or 35% of the shifts' mean size"}, "structure": {"about": "In Å. The atoms with lines are numbered.", "atoms": ["Cr1 0.00 0.00 0.00", "C2 -0.33 1.76 0.62", "O3 -0.52 2.82 1.00", "C 1.67 0.55 -0.70", "O 2.68 0.89 -1.12", "C -0.83 0.43 -1.65", "O -1.33 0.69 -2.64", "C -1.67 -0.55 0.70", "O -2.68 -0.89 1.13", "C 0.32 -1.76 -0.62", "O 0.52 -2.82 -0.99", "C 0.84 -0.43 1.65", "O 1.34 -0.69 2.64"]}, "run_times": ["a molecule's ground state and core hole in PySCF, in r²SCAN, 3 runs (13 atoms): 178 to 372 s each on 16 vCPUs (AMD EPYC, Intel Xeon)."]}